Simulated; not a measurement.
{"formula": "C16H8S4Se4", "space_group": "P-1", "property": "refractive index and optical absorption", "method": {"name": "r²SCAN+rVV10 by independent particles, moved to HSE06's gap, without excitons, local fields, phonons or spin–orbit coupling", "program": "dft", "known_error": "In our tests on three crystals of molecules or rare-gas atoms the refractive index was 6 to 9% too high, partly because their relaxed cells are denser than the measured ones."}, "notes": ["Local fields, which are strong in a molecule or a molecular ion, would lower the index most along its bonds, and can halve the birefringence.", "The onsets rest on HSE06's gap, which is too narrow in such crystals, and leave out excitons, which lower a real edge and so take back much of that error, or reverse it. In our two tests, that gap lay 0.3 and 0.4 eV above the measured edge of absorption.", "Coordinates of k are in the reciprocal axes of the conventional cell.", "The remaining notes are on the crystal's structure and ground state.", "In a crystal of molecules, the gap in r²SCAN+rVV10 was typically 35 to 45% narrower than by G₀W₀ in our tests."], "structure": {"cell": {"a": 6.21, "b": 7.888, "c": 9.637, "alpha": 97.35, "beta": 93.7, "gamma": 91.36}, "sites": [["C", "2i", 0.0329, 0.283, 0.0586], ["C", "2i", 0.0332, 0.2142, 0.9158], ["C", "2i", 0.1603, 0.7687, 0.1578], ["C", "2i", 0.1611, 0.648, 0.9078], ["C", "2i", 0.2483, 0.2087, 0.3975], ["C", "2i", 0.3421, 0.0586, 0.3501], ["C", "2i", 0.3723, 0.3547, 0.3758], ["C", "2i", 0.4404, 0.6861, 0.6875], ["H", "2i", 0.0932, 0.213, 0.4427], ["H", "2i", 0.1696, 0.2824, 0.1339], ["H", "2i", 0.1699, 0.1535, 0.8688], ["H", "2i", 0.324, 0.4853, 0.4018], ["Se", "2i", 0.2266, 0.5292, 0.7322], ["Se", "2i", 0.2313, 0.8329, 0.3529], ["S", "2i", 0.343, 0.6663, 0.0521], ["S", "2i", 0.413, 0.9042, 0.7169]], "relaxed_in": "r²SCAN+rVV10", "starting_structure": "a measured one from the Crystallography Open Database"}, "values": {"refractive_index_at_long_wavelengths": 2.01, "electronic_permittivity": 4.03, "refractive_index_at_589_nm": 2.09, "refractive_index_at_589_nm_by_polarisation": {"at 45° from c": 1.93, "at 38° from b": 2.12, "at 44° from a": 2.2}, "birefringence_at_long_wavelengths": 0.236, "birefringence_at_589_nm": 0.27, "abbe_number": 16, "onset_of_direct_absorption_at_1_per_μm_eV": 3.56, "onset_above_band_gap_eV": 0.14, "onset_of_direct_absorption_at_10_per_μm_eV": 3.68, "direct_absorption_at_589_nm_per_μm": 0, "efficiency_of_an_ideal_solar_cell_0.5_μm_thick_by_direct_absorption_percent": 1.0}, "ground_state": {"method": "r²SCAN+rVV10", "program": "dft", "energy_above_hull_meV_per_atom": 318, "magnetic_order": "none"}, "notes_on_the_results": {"notes": ["Every transition is moved up by 0.72 eV, which makes the least direct gap 3.49 eV, as in HSE06. The band gap in HSE06 is 3.42 eV, and without phonons nothing is absorbed between the two.", "The transition across r²SCAN+rVV10's least direct gap, at the zone-boundary point k = (0.5, 0, −0.5), is forbidden or nearly so: its Kane energy 2|p|²/m is under 0.01 eV. The first transition at that point whose mean Kane energy is 1 eV or more lies 0.25 eV higher.", "Some polarisation reaches 1 per μm at 3.54 eV, and at 3.64 eV all of them do, a spread of 0.10 eV. The first polarisation lies at 52° from c and the last at 50° from a, 80° apart.", "Up to 10 eV, the mean ε₂, smoothed by 0.1 eV, has peaks of 2.4 at 3.8 eV, 4.6 at 5.3 eV and 3.6 at 7.3 eV."]}, "run_times": {"this_property": ["HSE06 single point with band energies (32 atoms, 24 k-points, bands at 7 k-points): 23 s on 32 vCPUs (AMD EPYC).", "r²SCAN+rVV10 single point with independent-particle optics (32 atoms, 40 k-points, 179 bands, k·p interpolation between the k-points): 34 s on 16 vCPUs (AMD EPYC).", "r²SCAN+rVV10 single point with independent-particle optics (32 atoms, 40 k-points, 1 k-point for the optics, 51 empty bands): 24 s on 16 vCPUs (AMD EPYC).", "Together these used 28 vCPU-minutes."]}}